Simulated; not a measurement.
{"formula": "CdGeAsP", "space_group": "I2_12_12_1", "property": "piezoelectric response", "method": {"name": "r²SCAN, from the Berry phases and stresses of strained cells, the Born charges and the vibrations at Γ, at 0 K", "program": "dft", "known_error": "In our tests of r²SCAN on three crystals like wurtzite, d₃₃ was 2 to 20% from the measured one, and a soft crystal's coefficients, or those whose electrons' and atoms' parts largely cancel, can be much further off."}, "notes": ["The coefficients are the independent ones of one domain, in Voigt's notation, with x along a and y in the plane of a and b. e is for a held strain, and d for a free crystal."], "caution": "Some of these results are doubtful; see the notes after them.", "values": {"largest_longitudinal_e_C_per_m2": 0.03, "largest_longitudinal_d_pC_per_N": 0.3, "largest_shear_d_pC_per_N": 2.5, "size_of_hydrostatic_d_pC_per_N": 0.0, "largest_longitudinal_g_mV_m_per_N": 2.0, "largest_thickness_coupling_k2_percent": 0.0, "largest_shear_thickness_coupling_k2_percent": 0.1, "largest_clamped_film_e31f_C_per_m2": 0.12, "largest_harvesting_figure_GPa": 0.1, "e_C_per_m2": {"e14": -0.1, "e25": -0.09, "e36": 0.11}, "d_pC_per_N": {"d14": -2.0, "d25": -1.8, "d36": 2.5}, "elastic_constants_GPa": {"C11": 99.4, "C12": 50.1, "C13": 53.1, "C22": 104, "C23": 53.5, "C33": 90.7, "C44": 47.3, "C55": 46.4, "C66": 44.7}}, "structure": {"cell": {"a": 5.822, "b": 5.905, "c": 11.08}, "sites": [["Cd", "4c", 0, 0.25, 0.1162], ["Ge", "4c", 0, 0.25, 0.622], ["As", "4a", 0.2748, 0, 0.25], ["P", "4b", 0.25, 0.5369, 0]], "relaxed_in": "r²SCAN", "starting_structure": "a calculated one from the Materials Project"}, "ground_state": {"method": "r²SCAN", "program": "dft", "energy_above_hull_meV_per_atom": 6, "magnetic_order": "none"}, "notes_on_the_results": {"notes": ["The longitudinal e is largest in size along (x, y, z) = (0.58, 0.58, 0.58), at −0.03 C/m². Of that, +0.76 comes from the electrons with the atoms held, and −0.79 from the atoms' shifts.", "A plate's most nearly longitudinal thickness vibration has a coupling k² of under 0.1%, however the plate is cut. A shear thickness vibration's k² is up to 0.1%, with the normal along (x, y, z) = (0.71, 0.71, 0.00).", "In a film that its substrate holds in the plane, the transverse coefficient e₃₁,f, which is the charge on its faces for a stretch in the plane, is up to 0.12 C/m² in size, with the film's normal along (x, y, z) = (0.34, 0.34, 0.88). The harvesting figure e₃₁,f²/ε is up to 0.1 GPa, with the normal along (x, y, z) = (0.34, 0.34, 0.88), where the film's relative permittivity is 14.9.", "In size, the largest longitudinal d is 0.3 pC/N, along (x, y, z) = (0.58, 0.58, 0.58). The largest voltage coefficient g of a plate with electrodes on its faces, which is d over the free crystal's permittivity, both along its normal, is 2.0 mV m/N, along (x, y, z) = (0.58, 0.58, 0.58). The largest shear coefficient of any cut is 2.5 pC/N in size, with the field along c, and the shear in the plane normal to the field. The crystal isn't polar, so an equal pressure on all sides gives no polarisation.", "The electrons' and the atoms' parts largely cancel, so e and the figures that follow from it are rough.", "The remaining notes are on the crystal's structure and ground state.", "At its size, the gap in r²SCAN is typically 20 to 40% too narrow, by our tests, and can be under half the real one."]}, "run_times": {"this_property": ["r²SCAN DFPT Γ-point phonons, permittivity and Born charges with their ground state (8 atoms, 200 k-points, 5,280-point k-mesh for the field's response in a reduced basis): 55 min on 32 vCPUs (Intel Xeon).", "r²SCAN single point with Berry-phase polarisation (8 atoms, 8×8×8 k-mesh): 99 s on 4 vCPUs (Intel Xeon).", "r²SCAN single point with Berry-phase polarisation, 6 runs (8 atoms, 8×8×8 k-mesh): 24 to 71 s each on 16 vCPUs, summing to 4.4 min.", "Together these used 30 vCPU-hours."]}}